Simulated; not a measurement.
{"title": "Electromigration: the electrons' wind on dissolved Mn as it jumps into a vacancy of Al", "method": "Plane-wave PAW DFT, at 570 eV with a Fermi–Dirac smearing of 0.1 eV and no spin–orbit coupling, in a cell of 64 sites at the cold lattice. r²SCAN relaxed this named jump's ends, from shaken starts, and its path, by a nudged elastic band of five images, and searched its start and top for lower electronic states. Other routes through the crystal weren't searched here. On a spline through that band, and with no further relaxation, 19 images (half of them by symmetry) gave self-consistent Hamiltonians on 5×5×5 k-points, which the program projected on s, p and d orbitals on 2×2×2. The highest energy is that of a parabola through the top three. The wind is from our own script, and not from that program. It sets each Hamiltonian into the infinite crystal, solves for the scattered waves at the Fermi level (broadened by 0.06 eV) to all orders, fills them as a current would with one relaxation time for all, in both spins, and sums their work on the atom and its yielding neighbours. Between images it interpolates the Hamiltonians by a cubic, and takes more points of that wherever the force peaks. PBEsol and RPBE take the same path, scaled to each one's own volume of the crystal, and start from the same spin state. This is a jump in the bulk, whereas atoms in a thin line mostly move along its boundaries and faces.", "our tests": "From cells of 64 sites to ones of 108 or 125, r²SCAN's K changed by 1 to 11% for the own atoms of Al, Cu and Mo, by 9 µΩ·cm (over half of a value near zero) for Rh's, and by 40% for Ni in NiAl. From about 100 sites to twice as many, it changed by 7% for that jump and by 4% for one of Al in CuAl2. Twice as many images changed it by 2% or less for Mn in Cu and Nb in Al3Nb, by 3 and 12 µΩ·cm (17% and nearly all, of values near zero) for Ir in IrAl and Rh in RhSi, and by 6 to 48% for Co in Cu, Rh, Ir, W and Co2Si, whose electronic state seems to switch on the way. A band of 11 images changed it by at most 5% in five crooked jumps, and twice the broadening raised Mo's by 11%. On unrelaxed jumps in PBEsol, a rough second route through the program's own linear response gave the force at the top within about 15% in Cu and Al and 35% in Mo. The single relaxation time is untested, and matters most where electrons and holes nearly cancel.", "lab check": "This method missed its lab check. Against 14 firmly measured effective charges times resistivities, nearly all in noble or simple metals, the main method had the wrong sign in 1 (sodium, whose cold cell distorted), and erred by a factor of 1.7 on average, with a wrong sign counted as tenfold. Against 14 less certain ones it had the wrong sign in 4, and the factor was 3.3. In transition metals its sign was wrong in 3 of 4. Most measurements include the direct force, and laboratories differ severalfold. We found none for Ru, Mo, Rh, Ir, W or a compound.", "host": {"formula": "Al", "structure": "fcc", "space group": "Fm-3m (225)", "a, b and c in r²SCAN, Å": [3.995, 3.995, 3.995]}, "jump": {"sites": "from the Al site to another", "length, Å": 2.83, "in units of a, b and c": [0.0, 0.5, 0.5]}, "result": {"about": "K is the current's work over the whole jump, divided by the jump's length, the charge e and the current density. It's negative where the atom is pushed along the electrons' flow, towards the anode, and K over the metal's resistivity is the wind's part of this jump's effective charge Z*. The field's direct force isn't in it. An element's measured Z* combines all the jumps that carry it through the crystal, and a solute's also has the flow of vacancies around it.", "the wind's coefficient K, in µΩ·cm, for a current along the jump": {"r²SCAN": -237, "PBEsol": -375, "RPBE": -302}, "K with the Fermi level 0.05 eV lower and higher, in r²SCAN": [-230, -244], "direction": "As calculated, with the current along the jump, the wind pushes it along the electrons' flow in each method, and their range is 45% of their mean. This record's doubts may reach the sign too.", "the size of its mean force at 10 MA/cm², in r²SCAN, eV/µm": 0.24, "the highest energy over the start, with no current, eV": {"r²SCAN": 1.01, "PBEsol": 1.13, "RPBE": 0.94}, "rates": {"about": "The common logarithm of (kT/h) exp(−E/kT), per second, for this jump once the vacancy is there, with the highest energy as E. The prefactor is assumed, so it may be a power of ten or two off. In our tests, larger cells changed such barriers by up to 7%, or by up to about 2.5 powers of ten at 105 °C.", "105 °C": {"r²SCAN": -0.6, "PBEsol": -2.2, "RPBE": 0.4}, "400 °C": {"r²SCAN": 5.6, "PBEsol": 4.7, "RPBE": 6.1}}}, "along the path, in r²SCAN": {"the atom's progress along the jump at each image, Å": [-0.06, 0.06, 0.18, 0.33, 0.5, 0.68, 0.86, 1.05, 1.23, 1.41, 1.59, 1.78, 1.96, 2.15, 2.33, 2.5, 2.64, 2.77, 2.88], "energy at each image, eV": [0.0, 0.03, 0.11, 0.24, 0.41, 0.6, 0.78, 0.91, 0.99, 1.01, 0.99, 0.91, 0.78, 0.6, 0.41, 0.24, 0.11, 0.03, 0.0], "K in each stretch between images, µΩ·cm": [-362, -327, -290, -249, -217, -189, -174, -167, -165, -165, -166, -174, -190, -217, -249, -290, -325, -364], "its nearest atoms in r²SCAN, Å": {"at the start": ["2 Al at 2.76", "5 Al at 2.77", "2 Al at 2.78", "2 Al at 2.79"], "at the top": ["4 Al at 2.57", "4 Al at 3.01"]}, "its moment at each image, μB": [3.4, 3.4, 3.5, 3.6, 3.7, 3.7, 3.7, 3.8, 3.8, 3.8, 3.8, 3.8, 3.7, 3.7, 3.7, 3.6, 3.5, 3.4, 3.4], "the whole defect's resistivity, µΩ·cm per at.%": {"by our script, with Ziman's formula, along the jump": {"at the start": 4.5, "at the middle image": 3.05}, "at the start, as a mean over directions": {"by that formula": 4.77, "by the program's own solver, in r²SCAN": 4.68}}}, "doubts": ["Some of these results are doubtful; see the notes after them."], "series": ["The electrons' wind on dissolved Mn in conductors for wiring", "The electrons' wind on atoms that jump 2.83 Å into a vacancy of Al"], "structures, in r²SCAN": {"crystal": {"primitive vectors, Å": [[0.0, 1.9977, 1.9977], [1.9977, 0.0, 1.9977], [1.9977, 1.9977, 0.0]], "atoms, Å": ["Al 0 0 0"], "supercell, in primitive vectors": [[4, 0, 0], [0, 4, 0], [0, 0, 4]]}, "the jump's two sites, Å": [[0.0, 0.0, 0.0], [0.0, 1.9977, 1.9977]], "the atom and its nearest at the start, from its first site": ["Mn 0 -0.042 -0.044", "Al 0.001 -1.998 -1.998", "Al 1.975 -0.004 -1.979", "Al 1.975 -1.977 -0.006", "Al -1.977 -1.977 -0.003", "Al -1.978 -0.006 -1.979", "Al -1.91 1.965 0.045", "Al 1.91 1.97 0.041", "Al 1.91 0.043 1.968", "Al -1.911 0.041 1.97", "Al 0.002 1.968 -1.974", "Al -0.002 -1.973 1.967", "Al -0.001 -4.007 -0.001", "Al 0.001 -0.001 -4.009", "Al -3.996 0.001 0.004", "Al 3.999 0.001 0.002", "Al 0.002 3.984 0.028", "Al -0.002 0.029 3.985"], "the atom and its nearest at the top, from its first site": ["Mn 0 0.999 0.999", "Al 2.139 2.006 -0.007", "Al 2.142 -0.004 2.002", "Al -2.139 -0.008 2.004", "Al -2.142 2.002 -0.004", "Al 0.001 1.925 -1.869", "Al -0.001 0.073 3.866", "Al -0.002 -1.869 1.925", "Al 0.002 3.867 0.073", "Al -1.981 2.008 3.947", "Al 1.981 -0.01 -1.949", "Al 1.982 -1.95 -0.012", "Al -1.982 3.948 2.01", "Al -1.987 -1.952 -0.01", "Al 1.987 3.949 2.008", "Al -1.99 -0.013 -1.953", "Al 1.99 2.011 3.951", "Al 0 3.977 3.976", "Al 0 -1.979 -1.978"]}, "notes_on_the_results": {"doubts": ["The functionals differ widely here. A magnetic defect's scattering depends on how near each puts its spin-split levels to the Fermi level, so the first one's value is no surer than the others'."]}, "run_times": ["r²SCAN relaxation of the perfect crystal (1 atoms): 3 s on 8 vCPUs (AMD EPYC).", "r²SCAN relaxations and nudged elastic band in the DFT code (63 atoms): 557 s on 16 vCPUs (AMD EPYC).", "r²SCAN single points along a jump, with their models in local orbitals, in the DFT code (63 atoms): 1,547 s on 16 vCPUs (AMD EPYC).", "PBEsol stresses of the perfect crystal, for its volume, in the DFT code (1 atoms): 5 s on 8 vCPUs (AMD EPYC).", "PBEsol single points along a jump, with their models in local orbitals, in the DFT code (63 atoms): 1,835 s on 16 vCPUs (Intel Xeon 6975P-C).", "RPBE stresses of the perfect crystal, for its volume, in the DFT code (1 atoms): 6 s on 8 vCPUs (AMD EPYC).", "RPBE single points along a jump, with their models in local orbitals, in the DFT code (63 atoms): 942 s on 16 vCPUs (AMD EPYC).", "r²SCAN residual resistivity in the DFT code (63 atoms): 156 s on 16 vCPUs (AMD EPYC)."]}